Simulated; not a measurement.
{"formula": "Ba2YAg5S6", "space_group": "C2/m", "property": "pair of antisites", "of": {"defect": "Ag and Ba on each other's sites", "ends_as": "another defect, in which an exchanged atom lies far from the site that it was given", "charge": 0}, "method": {"name": "r²SCAN supercell, relaxed in a fixed cell", "program": "dft", "known_error": "It wasn't checked against measurement; in our tests larger cells changed it by up to 0.52 eV, and may change it by more where the two atoms aren't neighbours or leave their sites."}, "notes": ["Two nearby atoms of unlike elements, from among Ag, Ba and Y, were exchanged in a supercell of 70 atoms that repeats every 11.2 Å, and all atoms were relaxed in the fixed cell.", "Only the neutral defect was calculated, though in a crystal with a gap a charged one may cost less.", "An element's sites are numbered in the order in which the structure lists them.", "The remaining notes are on the crystal's structure and ground state.", "r²SCAN puts Cu's and Ag's filled d levels too high, so such a compound's gap is typically 0.6 to 1.1 eV too narrow, and can close."], "caution": "Some of these results are doubtful; see the notes after them.", "structure": {"cell": {"a": 13.948, "b": 4.183, "c": 11.218, "beta": 95.14}, "sites": [["Ag", "2a", 0, 0, 0], ["Ag", "4i", 0.0185, 0, 0.2522], ["Ag", "4i", 0.3557, 0, 0.0419], ["Ba", "4i", 0.2537, 0, 0.7036], ["Y", "2d", 0, 0.5, 0.5], ["S", "4i", 0.1253, 0, 0.4527], ["S", "4i", 0.1586, 0, 0.1007], ["S", "4i", 0.4126, 0, 0.2673]], "relaxed_in": "r²SCAN", "starting_structure": "a calculated one from the Materials Project"}, "values": {"energy_to_exchange_two_nearby_atoms_eV": 1.55}, "ground_state": {"method": "r²SCAN", "program": "dft", "energy_above_hull_meV_per_atom": 0, "magnetic_order": "none"}, "notes_on_the_results": {"notes": ["The cheapest pair is Ag1–Ba (5.02 Å), whose exchange takes 1.55 eV.", "The exchanged Ba ends 2.0 Å and the exchanged Ag ends 1.3 Å from the site that it was given, so the energy is that of what the swap turns into, and not of a plain pair of antisites. The distances that shorten by 0.4 Å or more, to under 3.6 Å, are 1 Ag–Ba from 4.18 to 3.37 Å, 1 Ba–S from 4.82 to 3.08 Å, 1 Ag–Ba from 4.18 to 3.49 Å, 1 Ag–Ba from 5.04 to 3.54 Å, 1 Ba–S from 3.94 to 3.15 Å, 1 Ag–S from 2.88 to 2.47 Å and 19 more, which may include new bonds. In all, 1 Ba and 6 Ag move by 0.8 to 2.5 Å.", "The crystal's gap in r²SCAN is 1.63 eV, and the swap leaves no level deep in it, and no free electrons or holes.", "A learned potential (PET-OMat) gave DFT its first guesses. It also pushed the atoms around this pair to look for other minima, and the lowest that it reached in that way led DFT to the form that counts. Also relaxed: Ba–Y (4.55 Å), 0.06 eV higher; Ag2–Y (3.51 Å), 0.18 eV higher; Ag1–Y (5.99 Å), 0.19 eV higher; Ag3–Ba (3.93 Å) from a pushed guess, 0.23 eV higher; Ba–Y (4.29 Å), 0.24 eV higher; Ag1–Ba (5.02 Å) from its first guess, 0.28 eV higher; Ag3–Y (5.35 Å), 0.30 eV higher; Ag3–Ba (3.93 Å) from its first guess, 0.32 eV higher; Ag1–Ba (5.07 Å) from a pushed guess, 0.37 eV higher; Ag3–Ba (3.95 Å), 0.51 eV higher; Ag1–Ba (5.07 Å) from its first guess, 0.51 eV higher; Ag2–Ba (3.80 Å), 0.89 eV higher. A further pair was relaxed only with that potential, which can't rule out Ag2–Ba (3.87 Å)."]}, "run_times": {"this_property": ["The learned potential PET-OMat, relaxations of a supercell with an antisite pair (70 atoms, 11 defect positions): 2.3 min on 16 vCPUs (AMD EPYC).", "r²SCAN relaxation in a fixed cell, 15 runs (70 atoms, 5 k-points): from 39 s (6 steps) to 61 s (8 steps) on 16 vCPUs (AMD EPYC), summing to 13 min.", "r²SCAN single point, 30 runs (70 atoms): from 33 s to 77 s (both of those: 5 k-points, spin-polarised) on 16 vCPUs, summing to 23 min.", "r²SCAN single point, 2 runs (14 atoms): 9 s (25 k-points) and 14 s (60 k-points) on 4 vCPUs (AMD EPYC).", "Together these used 10 vCPU-hours.", "Its runs, timed or not, include those on the perfect crystal."]}}